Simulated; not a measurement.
{"formula": "C12H14I2N2", "space_group": "P2_1/c", "property": "band gap", "method": {"name": "HSE06, without phonons or spin–orbit coupling, but for the values that name the coupling", "program": "dft", "known_error": ""}, "notes": ["HSE06's band edges were sought on its k-mesh, at points where the ground state's bands lie at or near their edges, and where its own levels pointed to a narrower gap. So a place that symmetry doesn't fix is usually taken from those bands, and is only rough.", "The change that spin–orbit coupling makes to the gap is from HSE06 made self-consistent with it.", "Coordinates of k are in the reciprocal axes of the conventional cell."], "values": {"band_gap_eV": 1.94, "gap_type": "indirect, but nearly direct", "valence_top_at": "Γ", "conduction_bottom_at": "near k = (0.42, 0.33, −0.42)", "least_direct_gap_eV": 1.96, "least_direct_gap_at": "zone-boundary point k = (0.5, 0, 0)", "band_gap_with_spin_orbit_eV": 1.73, "least_direct_gap_with_spin_orbit_eV": 1.76}, "structure": {"cell": {"a": 6.159, "b": 7.868, "c": 14.256, "beta": 96.15}, "sites": [["C", "4e", 0.0899, 0.2069, 0.0288], ["C", "4e", 0.1355, 0.1703, 0.8692], ["C", "4e", 0.1724, 0.6635, 0.0908], ["C", "4e", 0.2777, 0.1169, 0.0555], ["C", "4e", 0.321, 0.0749, 0.8922], ["C", "4e", 0.399, 0.0481, 0.9868], ["H", "4e", -0.012, 0.2394, 0.579], ["H", "4e", 0.0685, 0.1954, 0.7973], ["H", "4e", 0.1185, 0.547, 0.1229], ["H", "4e", 0.2549, 0.6348, 0.0289], ["H", "4e", 0.2792, 0.732, 0.144], ["H", "4e", 0.3246, 0.1009, 0.1304], ["H", "4e", 0.4039, 0.0267, 0.8344], ["N", "4e", 0.0218, 0.2327, 0.937], ["I", "4e", 0.3317, 0.5772, 0.8229]], "relaxed_in": "r²SCAN+rVV10", "starting_structure": "a measured one from the Crystallography Open Database"}, "ground_state": {"method": "r²SCAN+rVV10", "program": "dft", "energy_above_hull_meV_per_atom": 192, "band_gap_eV": 1.36, "band_gap_with_spin_orbit_eV": 1.18, "magnetic_order": "none"}, "run_times": {"this_property": ["HSE06 single point with band energies (60 atoms, 16 k-points, bands at 6 k-points): 50 s on 32 vCPUs (Intel Xeon).", "HSE06 single point with band energies (60 atoms, 9 k-points, bands at 3 k-points): 31 s on 16 vCPUs (Intel Xeon).", "HSE06+SOC single point with band energies (60 atoms, 9 k-points, bands at 3 k-points): 2.6 min on 32 vCPUs (Intel Xeon).", "Together these used 2.0 vCPU-hours."]}}